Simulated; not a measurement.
{"series": "The ions of VEt₄₋ₙ(OH)ₙ, in the gas", "what_changes": "the number of Et ligands that OH replaces, n", "about": "These values are gathered from the members' own records, and the series may have further members that aren't given here. A pair of members is compared in the methods that have both. The methods disagree on it if two put it in opposite orders, each by more than any stated margin, and it's otherwise too close to tell if one is within that margin. Signs are counted likewise. A percentage is null where the mean size is within the margin. Agreement between methods doesn't show that they're right.", "quantities": [{"quantity": "the vertical ionisation energy, in eV", "methods_and_checks": ["Single points in PySCF, in a triple-zeta basis with diffuse functions (quadruple zeta for CCSD(T)), on ωB97X-D3(BJ) structures, with a shared spin–orbit shift and, unless the value is vertical, zero-point energy. A member may never have been made. The check that follows covers only the members that are marked as within it. On 24 measured vertical ionisation energies of transition metals' compounds (d⁰ and d¹⁰ halides and oxides, metallocenes and two carbonyls), ωB97M-V is off by a mean of 0.22 eV (2.3%), which passes the limit of 5% that was set beforehand, as do its trends."], "members": [{"member": "VEt4", "ωB97M-V": 6.9, "PBE0-D3(BJ)": 6.78, "r²SCAN-D4": 6.47, "B2GP-PLYP-D3(BJ)": 6.39}, {"member": "VEt3(OH)", "ωB97M-V": 7.25, "PBE0-D3(BJ)": 7.13, "r²SCAN-D4": 6.78, "B2GP-PLYP-D3(BJ)": 6.82}, {"member": "V(OH)4", "note": "ωB97M-V is 0.48 eV from CCSD(T) for this value, so the main value is unsure. CCSD(T) is unsure, since its triples move it by 1.10 eV for this value.", "ωB97M-V": 8.87, "PBE0-D3(BJ)": 8.68, "r²SCAN-D4": 8.05, "B2GP-PLYP-D3(BJ)": 8.05, "CCSD(T)": 8.38}], "agreement": {"margin": 0.05, "all methods": {"on_each_member's_sign": {"agree": 3, "disagree": 0}, "on_each_pair's_order": {"agree": 3, "disagree": 0}}, "PBE0-D3(BJ) against ωB97M-V": {"on_each_member's_sign": {"agree": 3, "disagree": 0}, "on_each_pair's_order": {"agree": 3, "disagree": 0}, "mean_difference": -0.143, "mean_absolute_difference_as_percent_of_the_mean_size": 1.9, "mean_absolute_difference_in_changes_between_members_as_percent_of_their_mean_size": 3.6}, "r²SCAN-D4 against ωB97M-V": {"on_each_member's_sign": {"agree": 3, "disagree": 0}, "on_each_pair's_order": {"agree": 3, "disagree": 0}, "mean_difference": -0.573, "mean_absolute_difference_as_percent_of_the_mean_size": 7.5, "mean_absolute_difference_in_changes_between_members_as_percent_of_their_mean_size": 19.8}, "B2GP-PLYP-D3(BJ) against ωB97M-V": {"on_each_member's_sign": {"agree": 3, "disagree": 0}, "on_each_pair's_order": {"agree": 3, "disagree": 0}, "mean_difference": -0.587, "mean_absolute_difference_as_percent_of_the_mean_size": 7.6, "mean_absolute_difference_in_changes_between_members_as_percent_of_their_mean_size": 19.8}}}, {"quantity": "the adiabatic ionisation energy, in eV", "methods_and_checks": ["Single points in PySCF, in a triple-zeta basis with diffuse functions (quadruple zeta for CCSD(T)), on ωB97X-D3(BJ) structures, with a shared spin–orbit shift and, unless the value is vertical, zero-point energy. A member may never have been made. Each ion has the lowest form that any start reached. Other isomers weren't searched for, and may lie lower. The check that follows covers only the members that are marked as within it. On 23 measured adiabatic ionisation energies of transition metals' compounds (small oxides, carbonyls, Cp compounds and three monofluorides), ωB97M-V is off by a mean of 0.22 eV (2.9%), which passes the limit of 5% that was set beforehand, as do its trends."], "members": [{"member": "VEt4", "note": "VEt4⁺ has 3 new V–C contacts at a bonding distance (2.36, 2.39 Å), 4 new V–H contacts at a bonding distance (1.93, 1.94, 2.09, 2.10 Å) and 1 new C–C contact at a bonding distance (1.53 Å). So this value isn't comparable with an intact ion's.", "ωB97M-V": 5.51, "PBE0-D3(BJ)": 5.49, "r²SCAN-D4": 5.8, "B2GP-PLYP-D3(BJ)": 5.75}, {"member": "VEt3(OH)", "ωB97M-V": 6.9, "PBE0-D3(BJ)": 6.79, "r²SCAN-D4": 6.47, "B2GP-PLYP-D3(BJ)": 6.39}, {"member": "V(OH)4", "note": "CCSD(T) is unsure, since its triples move it by 0.87 eV for this value.", "ωB97M-V": 8.11, "PBE0-D3(BJ)": 7.95, "r²SCAN-D4": 7.46, "B2GP-PLYP-D3(BJ)": 7.51, "CCSD(T)": 7.77}], "agreement": {"margin": 0.05, "all methods": {"on_each_member's_sign": {"agree": 3, "disagree": 0}, "on_each_pair's_order": {"agree": 3, "disagree": 0}}, "PBE0-D3(BJ) against ωB97M-V": {"on_each_member's_sign": {"agree": 3, "disagree": 0}, "on_each_pair's_order": {"agree": 3, "disagree": 0}, "mean_difference": -0.0967, "mean_absolute_difference_as_percent_of_the_mean_size": 1.4, "mean_absolute_difference_in_changes_between_members_as_percent_of_their_mean_size": 5.4}, "r²SCAN-D4 against ωB97M-V": {"on_each_member's_sign": {"agree": 3, "disagree": 0}, "on_each_pair's_order": {"agree": 3, "disagree": 0}, "mean_difference": -0.263, "mean_absolute_difference_as_percent_of_the_mean_size": 6.7, "mean_absolute_difference_in_changes_between_members_as_percent_of_their_mean_size": 36.2}, "B2GP-PLYP-D3(BJ) against ωB97M-V": {"on_each_member's_sign": {"agree": 3, "disagree": 0}, "on_each_pair's_order": {"agree": 3, "disagree": 0}, "mean_difference": -0.29, "mean_absolute_difference_as_percent_of_the_mean_size": 6.6, "mean_absolute_difference_in_changes_between_members_as_percent_of_their_mean_size": 32.3}}}, {"quantity": "the adiabatic electron affinity, in eV", "methods_and_checks": ["Single points in PySCF, in a triple-zeta basis with diffuse functions (quadruple zeta for CCSD(T)), on ωB97X-D3(BJ) structures, with a shared spin–orbit shift and, unless the value is vertical, zero-point energy. A member may never have been made. Each ion has the lowest form that any start reached. Other isomers weren't searched for, and may lie lower. The check that follows covers only the members that are marked as within it. On 36 measured adiabatic electron affinities of transition metals' compounds (mostly oxides and carbonyls, with only two halides), ωB97M-V is off by a mean of 0.20 eV (9.8%), which passes the limit of 12% that was set beforehand, as do its trends."], "members": [{"member": "VEt4", "ωB97M-V": 1.56, "PBE0-D3(BJ)": 1.38, "r²SCAN-D4": 1.18, "B2GP-PLYP-D3(BJ)": 1.24}, {"member": "VEt3(OH)", "ωB97M-V": 1.47, "PBE0-D3(BJ)": 1.29, "r²SCAN-D4": 1.06, "B2GP-PLYP-D3(BJ)": 1.19}, {"member": "V(OH)4", "note": "CCSD(T) is unsure, since its triples move it by 0.60 eV for this value.", "ωB97M-V": 1.52, "PBE0-D3(BJ)": 1.25, "r²SCAN-D4": 0.89, "B2GP-PLYP-D3(BJ)": 1.3, "CCSD(T)": 1.34}], "agreement": {"margin": 0.05, "all methods": {"on_each_member's_sign": {"agree": 3, "disagree": 0}, "on_each_pair's_order": {"agree": 0, "disagree": 2, "too_close_to_tell": 1}}, "PBE0-D3(BJ) against ωB97M-V": {"on_each_member's_sign": {"agree": 3, "disagree": 0}, "on_each_pair's_order": {"agree": 1, "disagree": 0, "too_close_to_tell": 2}, "mean_difference": -0.21, "mean_absolute_difference_as_percent_of_the_mean_size": 13.8, "mean_absolute_difference_in_changes_between_members_as_percent_of_their_mean_size": 100.0}, "r²SCAN-D4 against ωB97M-V": {"on_each_member's_sign": {"agree": 3, "disagree": 0}, "on_each_pair's_order": {"agree": 1, "disagree": 0, "too_close_to_tell": 2}, "mean_difference": -0.473, "mean_absolute_difference_as_percent_of_the_mean_size": 31.2, "mean_absolute_difference_in_changes_between_members_as_percent_of_their_mean_size": 277.8}, "B2GP-PLYP-D3(BJ) against ωB97M-V": {"on_each_member's_sign": {"agree": 3, "disagree": 0}, "on_each_pair's_order": {"agree": 0, "disagree": 0, "too_close_to_tell": 3}, "mean_difference": -0.273, "mean_absolute_difference_as_percent_of_the_mean_size": 18.0, "mean_absolute_difference_in_changes_between_members_as_percent_of_their_mean_size": 111.1}}}, {"quantity": "the peak of the total cross section for ionisation by electrons, in Å²", "methods_and_checks": ["The binary-encounter-Bethe (BEB) model, on PySCF's Hartree–Fock orbitals with its threshold moved to DFT's ionisation energy, or on G₀W₀'s levels from ωB97X-D3(BJ). Both have core potentials beyond Ne. On 1 measured peak cross section of a transition metal's compound, BEB on Hartree–Fock's levels is off by 0.30 Å² (2.0%), but that is too few to judge."], "members": [{"member": "VEt4", "BEB on Hartree–Fock's levels": 26.3, "BEB on G₀W₀'s levels": 30.3}, {"member": "VEt3(OH)", "BEB on Hartree–Fock's levels": 22.0, "BEB on G₀W₀'s levels": 25.5}, {"member": "V(OH)4", "BEB on Hartree–Fock's levels": 9.88, "BEB on G₀W₀'s levels": 12.0}], "agreement": {"BEB on G₀W₀'s levels against BEB on Hartree–Fock's levels": {"on_each_member's_sign": {"agree": 3, "disagree": 0}, "on_each_pair's_order": {"agree": 3, "disagree": 0}, "mean_difference": 3.21, "mean_absolute_difference_as_percent_of_the_mean_size": 16.5, "mean_absolute_difference_in_changes_between_members_as_percent_of_their_mean_size": 11.4}}}, {"quantity": "the mean static electronic polarisability, in Å³", "methods_and_checks": ["ωB97M-V without its VV10 term, in PySCF, with all electrons in x2c-TZVPPall and diffuse functions. The polarisability is the electronic part alone, from the dipole in small static fields. The check that follows covers only the members that are marked as within it. On 16 measured polarisabilities (of hydrides, halides, three metallocenes and OsO4), ωB97M-V is off by a mean of 0.31 Å³ (3.6%), which passes the limit of 6% that was set beforehand, as do its trends."], "members": [{"member": "VEt4", "ωB97M-V": 22.0}, {"member": "VEt3(OH)", "ωB97M-V": 18.4}, {"member": "V(OH)4", "ωB97M-V": 8.02}]}]}